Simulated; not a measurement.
{"material": "amorphous Zn₅₇Ga₂₅Sn₁₈ oxide", "family": "amorphous oxide semiconductors", "design": {"base": "Zn", "second": "Ga", "second_percent": 25, "third": "Sn", "third_percent": 18, "fourth": null, "fourth_percent": 0}, "nominal_atomic_percent": {"Ga": 10.85, "O": 56.62, "Sn": 7.81, "Zn": 24.73}, "method": "One cell of this glass, which learned potentials quenched from the melt and DFT then relaxed. One cell's values scatter about the glass's. Springs kept the hot anions from pairing. So fast a quench leaves more disorder than a real glass has, and the composition may really crystallise or unmix. VASP then calculated the cells in r²SCAN+rVV10 at one k-point, without spin. A cell counts as relaxed if no force is over 0.15 eV/Å. A learned potential proposes how the ions follow a strain or a field, and directions in which it slides are pinned. That can leave one cell's modulus a fifth too high. The moduli are Voigt's averages, an upper bound. Neighbours are counted within 1.32 times the cation's usual distance to its three nearest anions, and their means are over the cations. The mean bond length averages each kind of bond's median. The formation energy is from the elements' crystals and molecules, whose runs had their own cutoff and k-meshes, with no correction. The electrons' responses are plain r²SCAN's. ε∞ is from our DFT code, by perturbation theory on a 3×3×3 mesh, with the cells as VASP had relaxed them. The ions' part of κ is VASP's, with Born charges from a finite field at one k-point. The spectrum is VASP's, of independent electrons on a 3×3×3 mesh, with the empty bands raised by HSE06's shift. Tauc's line is fitted where α is 30,000 to 200,000 per cm, and no gap is given where it ends well below the cells' lowest transitions. The index is at 633 nm, from our DFT code's ε∞, with that spectrum's dispersion.", "check_against_measurements": {"summary": "Against measurements on dense films and bulk glasses of oxides and oxynitrides, this method's mean error, and its root-mean-square error in a change, were: density 1% low and 5% (45 cases); Young's modulus 18% low and 21% (29 cases); index 1% high and 3% (34 cases); dielectric constant κ 3% low and 37% (76 cases); Tauc gap 13% low and 23% (31 cases, and 1 with no value). Over amorphous materials of all sorts, they were 1% high and 2% for 50 bond lengths, and 1% high and 13% for 53 coordination numbers. No formation energy or thermal conductivity was compared. Those cases had ε∞ from VASP's finite field at one k-point, so the index and κ with our DFT code's ε∞ haven't been compared with measurements.", "properties": {"density": {"bar": "met", "least_change_taken_as_resolved": "12%"}, "Young's modulus": {"bar": "missed, with an error in a change of 21% (23% among films), against a bar of 11% and 64% for predicting no change", "least_change_taken_as_resolved": "26%"}, "refractive index": {"bar": "missed, with an error in a change of 4.1% among films, against a bar of 3.5% and 19% for predicting no change", "least_change_taken_as_resolved": "7%"}, "dielectric constant κ": {"bar": "missed, with an error in a change of 37% (45% among films), against a bar of 15% and 90% for predicting no change", "least_change_taken_as_resolved": "57%"}, "mean bond length": {"bar": "missed, with an error in a change of 2.7% among films, against a bar of 2% and 22% for predicting no change", "least_change_taken_as_resolved": "4%"}, "mean coordination number": {"bar": "missed, with an error in a change of 13% (15% among films), against a bar of 10% and 69% for predicting no change", "least_change_taken_as_resolved": "17%"}}}, "atoms_in_the_cell": {"Ga": 10, "O": 55, "Sn": 8, "Zn": 24}, "density_g_per_cm3": 5.757, "youngs_modulus_gpa": 100.753, "mean_coordination": 4.762, "mean_bond_length_angstrom": 2.0, "formation_energy_ev_per_atom": -1.724, "static_dielectric_constant": 13.273, "refractive_index": 2.051, "bulk_modulus_gpa": 106.887, "shear_modulus_gpa": 37.513, "electronic_dielectric_constant": 4.022, "hse06_gap_between_levels_at_gamma_ev": 2.642, "failures": [], "structure_from_the_learned_potential": {"cubic_cell_side_angstrom": 10.581, "positions_angstrom": {"Ga": [[5.183, 2.768, 6.645], [8.244, 3.054, 6.32], [3.064, 7.277, 8.867], [9.855, 0.272, 7.291], [1.534, 0.078, 5.249], [2.346, 2.397, 3.482], [6.634, 2.828, 4.026], [1.045, 7.242, 0.616], [1.341, 9.988, 9.896], [5.01, 2.885, 1.657]], "O": [[4.226, 9.934, 6.052], [2.45, 8.993, 8.536], [4.147, 1.931, 7.877], [1.893, 8.78, 4.927], [4.483, 10.324, 1.991], [7.09, 4.206, 5.298], [7.274, 6.101, 0.554], [9.226, 1.099, 2.459], [0.127, 8.714, 10.533], [9.79, 3.892, 5.425], [6.826, 2.391, 7.431], [5.737, 8.15, 0.861], [5.25, 1.975, 4.958], [0.82, 1.882, 4.546], [3.826, 6.287, 4.585], [1.154, 6.023, 5.214], [2.011, 6.206, 9.896], [6.201, 1.633, 2.466], [8.192, 1.898, 4.737], [7.666, 1.512, 10.02], [5.846, 4.096, 2.841], [1.789, 3.971, 7.282], [1.141, 0.397, 1.071], [4.838, 6.785, 9.137], [9.996, 5.657, 8.156], [0.876, 3.044, 9.68], [8.718, 4.242, 2.801], [9.216, 6.947, 5.117], [2.767, 0.703, 9.672], [5.589, 3.807, 0.183], [0.685, 3.374, 2.333], [2.831, 3.994, 4.178], [4.646, 8.606, 3.817], [7.165, 4.973, 8.36], [8.227, 9.522, 0.911], [2.946, 0.713, 4.054], [6.86, 10.02, 4.327], [3.072, 6.822, 7.046], [10.062, 6.188, 0.356], [8.187, 10.088, 7.611], [1.14, 6.755, 2.492], [5.462, 9.922, 8.581], [3.23, 2.46, 1.771], [2.565, 8.518, 0.667], [7.833, 7.794, 8.963], [7.017, 6.799, 3.276], [10.355, 0.201, 9.076], [9.568, 2.164, 7.416], [8.767, 3.907, 10.421], [5.887, 7.524, 6.266], [4.065, 6.228, 1.869], [4.593, 4.487, 6.701], [10.25, 10.291, 5.61], [9.819, 8.969, 3.25], [1.82, 0.793, 6.975]], "Sn": [[4.091, 8.319, 1.865], [0.336, 7.627, 4.196], [9.759, 2.684, 3.612], [3.766, 8.045, 5.583], [2.826, 5.071, 5.939], [3.63, 10.555, 7.908], [4.96, 0.157, 3.985], [8.541, 5.898, 9.52]], "Zn": [[10.096, 4.623, 1.348], [1.094, 2.269, 0.801], [0.608, 2.733, 6.369], [2.529, 5.534, 3.004], [0.937, 4.888, 9.003], [6.904, 3.293, 9.363], [5.323, 5.845, 3.429], [10.133, 5.675, 6.303], [7.576, 0.762, 1.287], [5.975, 8.383, 9.603], [7.148, 8.589, 7.216], [7.529, 7.82, 1.605], [8.78, 10.455, 4.207], [5.728, 5.884, 7.47], [6.754, 8.157, 4.544], [10.125, 9.97, 1.642], [8.172, 5.516, 4.279], [7.375, 4.349, 1.36], [3.127, 0.55, 1.025], [5.263, 5.864, 0.254], [2.34, 2.4, 8.51], [9.53, 2.239, 9.474], [6.865, 0.67, 8.468], [8.982, 9.282, 9.663]]}}, "structure_relaxed_by_dft": {"cubic_cell_side_angstrom": 10.571, "positions_angstrom": {"Ga": [[5.178, 2.771, 6.628], [8.228, 3.06, 6.317], [3.057, 7.273, 8.868], [9.848, 0.279, 7.281], [1.535, 0.076, 5.241], [2.339, 2.396, 3.483], [6.624, 2.832, 4.007], [1.036, 7.243, 0.63], [1.336, 9.993, 9.888], [4.995, 2.876, 1.633]], "O": [[4.21, 9.932, 6.047], [2.433, 8.989, 8.526], [4.151, 1.925, 7.869], [1.895, 8.768, 4.916], [4.502, 10.313, 1.994], [7.057, 4.208, 5.296], [7.253, 6.079, 0.542], [9.213, 1.095, 2.461], [0.119, 8.711, 10.516], [9.77, 3.907, 5.411], [6.817, 2.376, 7.423], [5.738, 8.137, 0.864], [5.236, 1.969, 4.942], [0.813, 1.882, 4.548], [3.827, 6.283, 4.581], [1.138, 6.019, 5.218], [2.012, 6.196, 9.913], [6.2, 1.633, 2.453], [8.18, 1.904, 4.733], [7.651, 1.508, 10.004], [5.823, 4.094, 2.819], [1.788, 3.973, 7.274], [1.137, 0.413, 1.076], [4.837, 6.772, 9.123], [10.011, 5.683, 8.172], [0.887, 3.036, 9.666], [8.691, 4.228, 2.8], [9.19, 6.956, 5.135], [2.782, 0.706, 9.673], [5.577, 3.793, 0.153], [0.685, 3.392, 2.343], [2.842, 3.988, 4.183], [4.646, 8.6, 3.818], [7.194, 4.957, 8.319], [8.22, 9.512, 0.906], [2.943, 0.703, 4.038], [6.851, 10.017, 4.368], [3.063, 6.825, 7.042], [10.019, 6.212, 0.393], [8.188, 10.065, 7.61], [1.144, 6.761, 2.501], [5.451, 9.898, 8.566], [3.205, 2.453, 1.753], [2.567, 8.525, 0.67], [7.83, 7.778, 8.954], [7.021, 6.788, 3.26], [10.344, 0.227, 9.075], [9.562, 2.174, 7.407], [8.776, 3.9, 10.416], [5.884, 7.519, 6.258], [4.058, 6.218, 1.861], [4.578, 4.487, 6.715], [10.24, 10.266, 5.6], [9.804, 8.947, 3.237], [1.818, 0.796, 6.971]], "Sn": [[4.096, 8.308, 1.867], [0.329, 7.621, 4.204], [9.748, 2.68, 3.608], [3.769, 8.038, 5.583], [2.821, 5.077, 5.932], [3.625, 10.547, 7.904], [4.959, 0.152, 3.987], [8.538, 5.889, 9.516]], "Zn": [[10.081, 4.625, 1.354], [1.155, 2.3, 0.805], [0.604, 2.747, 6.365], [2.534, 5.526, 2.996], [0.955, 4.876, 8.999], [6.894, 3.283, 9.331], [5.323, 5.84, 3.424], [10.113, 5.679, 6.32], [7.566, 0.761, 1.274], [5.979, 8.37, 9.598], [7.163, 8.557, 7.203], [7.544, 7.8, 1.586], [8.766, 10.442, 4.196], [5.738, 5.871, 7.46], [6.76, 8.144, 4.529], [10.117, 9.966, 1.638], [8.166, 5.512, 4.281], [7.359, 4.331, 1.353], [3.12, 0.512, 1.038], [5.248, 5.846, 0.246], [2.35, 2.401, 8.507], [9.53, 2.226, 9.476], [6.85, 0.657, 8.452], [8.97, 9.281, 9.645]]}}, "run_times": ["r²SCAN response to a field in our DFT code, 4 runs (97 to 101 atoms): 26 to 27 s each on one H100."]}